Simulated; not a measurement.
{"formula": "Sr2Al6O11", "space_group": "Pnnm", "property": "pair of antisites", "of": {"defect": "Al and Sr on each other's sites", "ends_as": "another defect, in which an exchanged atom lies far from the site that it was given", "charge": 0}, "method": {"name": "r²SCAN supercell, relaxed in a fixed cell", "program": "dft", "known_error": "It wasn't checked against measurement; in seven tests a larger cell changed it by up to 0.34 eV, and may change it by more where the two atoms aren't neighbours or leave their sites."}, "notes": ["Two nearby atoms of unlike elements, from among Al and Sr, were exchanged in a supercell of 152 atoms that repeats every 9.7 Å, and all atoms were relaxed in the fixed cell.", "Only the neutral defect was calculated, though in a crystal with a gap a charged one may cost less.", "An element's sites are numbered in the order in which the structure lists them.", "The remaining notes are on the crystal's structure and ground state.", "The gap in r²SCAN is typically 20 to 30% too narrow, by our tests."], "caution": "Some of these results are doubtful; see the notes after them.", "values": {"energy_to_exchange_two_nearby_atoms_eV": 5.8}, "structure": {"cell": {"a": 4.883, "b": 21.936, "c": 8.404}, "sites": [["Sr", "4g", 0.0392, 0.1545, 0], ["Sr", "4g", 0.3818, 0.6386, 0], ["Al", "2a", 0, 0, 0], ["Al", "2c", 0, 0.5, 0], ["Al", "4e", 0, 0, 0.3331], ["Al", "8h", 0.0085, 0.4256, 0.321], ["Al", "8h", 0.1191, 0.286, 0.2054], ["O", "4g", 0.062, 0.2966, 0], ["O", "4g", 0.3294, 0.4551, 0], ["O", "4g", 0.3267, 0.0558, 0], ["O", "8h", 0.0033, 0.6537, 0.3187], ["O", "8h", 0.0246, 0.7843, 0.2629], ["O", "8h", 0.1504, 0.9513, 0.163], ["O", "8h", 0.1773, 0.5482, 0.1583]], "relaxed_in": "r²SCAN", "starting_structure": "a measured one from the Crystallography Open Database"}, "ground_state": {"method": "r²SCAN", "program": "dft", "energy_above_hull_meV_per_atom": 0, "magnetic_order": "none"}, "notes_on_the_results": {"notes": ["The cheapest pair is Al5–Sr1 (3.47 Å), whose exchange takes 5.80 eV.", "The exchanged Al ends 1.3 Å from the site that it was given, so the energy is that of what the swap turns into, and not of a plain pair of antisites. The distances that shorten by 0.4 Å or more, to under 3.6 Å, are 1 Al–O from 2.60 to 1.72 Å, 2 Al–O from 2.70 to 1.79 Å, 1 Al–O from 2.58 to 1.87 Å, 2 O–Sr from 3.27 to 2.72 Å, 2 Al–Al from 3.26 to 2.66 Å, 1 Al–Al from 3.98 to 3.10 Å and 14 more, which may include new bonds. Besides, 1 Al and 3 O move by 0.6 to 1.3 Å.", "The crystal's gap in r²SCAN is 4.93 eV, and the swap leaves no level deep in it, and no free electrons or holes.", "A learned potential (PET-OMat) gave DFT its first guesses, and found no other low minimum by pushing the atoms around this pair, leaving aside any in which it goes back. Also relaxed: Al3–Sr2 (3.40 Å), 0.81 eV higher. Further pairs were relaxed only with that potential, which puts Al1–Sr2 (5.22 Å), Al5–Sr1 (3.38 Å), Al5–Sr2 (3.41 Å) and 8 more higher, though it can misrank them."]}, "run_times": {"this_property": ["Choice of a supercell: 1 s on 16 vCPUs (Intel Xeon).", "The learned potential PET-OMat, relaxations of a supercell with an antisite pair (152 atoms, 13 defect positions): 2.7 min on 16 vCPUs (Intel Xeon).", "r²SCAN relaxation in a fixed cell, 3 runs (152 atoms, 4 k-points, 6 steps): 42 to 65 s each on 16 vCPUs (AMD EPYC), summing to 2.8 min.", "r²SCAN single point, 6 runs: from 21 s (76 atoms, 24 k-points) to 99 s (152 atoms, 12 k-points) on 16 vCPUs (AMD EPYC), summing to 6.3 min.", "r²SCAN single point (76 atoms, 8 k-points): 43 s on 4 vCPUs (Intel Xeon Platinum 8259CL).", "Together these used 3.2 vCPU-hours.", "Its runs, timed or not, include those on the perfect crystal."]}}